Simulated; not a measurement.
{"formula": "Fe2Pd6Ga", "space_group": "Fmmm", "property": "relaxed structure and formation energy", "method": {"name": "r²SCAN", "program": "dft", "known_error": "On magnetic metals in our tests, it missed measured formation enthalpies by 0.08 eV per atom and volumes by 2% on average. Its competing phases and elements may have used any of our builds. Put on one zero, their energies agreed within 0.13 meV per atom in nine of ten, but about one magnetic run in fifty ended in another state."}, "notes": ["A learned potential took the relaxation's first steps, and DFT finished it. No distortion of lower symmetry was looked for, except any that an order of spins or orbitals brings, so the crystal may be unstable against one.", "The hull is built from a list of measured and predicted phases of these elements, in the same method. Most of those were relaxed by a learned potential and then loosely by DFT, which in a few left the potential's cell as it was.", "In our tests the cohesive energies of 22 transition metals missed by 0.4 eV per atom on average, and a compound carries its elements' errors in proportion.", "The states at the Fermi level are averaged over about 0.1 eV.", "A label such as Pd1 counts that element's sites, in the structure's order.", "Our list of phases has no other structure of this formula, so none was compared.", "r²SCAN puts the magnetic metals Cr, Fe and Co too low in energy beside many of their compounds, so one that has been made can seem unstable, most of all where that element is among its competing phases. In our tests, the formation energies of CoSb, Co₂P, Zr₂Co, HfCo₂, FeGe, FeSi and Cr₃Si lay about 0.1 to 0.2 eV per atom above measured ones, but those of Pt's alloys with Cr or Fe (CrPt₃, FePt, FePt₃ and Fe₃Pt) lay about as far below.", "r²SCAN can give a metal moments that are too large, or that the real one lacks, and can choose the wrong order."], "caution": "Some of these results are doubtful; see the notes after them.", "structure": {"cell": {"a": 4.141, "b": 10.053, "c": 12.447}, "sites": [["Fe", "8i", 0, 0, 0.333], ["Pd", "8h", 0, 0.3472, 0], ["Pd", "16m", 0, 0.1529, 0.167], ["Ga", "4a", 0, 0, 0]], "relaxed_in": "r²SCAN", "before_relaxation": {"source": "a calculated one from the Alexandria database", "space_group": "Fmmm", "cell": {"a": 3.979, "b": 10.978, "c": 12.057}, "sites": [["Fe", "8i", 0, 0, 0.3251], ["Pd", "8h", 0, 0.3469, 0], ["Pd", "16m", 0, 0.1583, 0.1659], ["Ga", "4a", 0, 0, 0]]}}, "values": {"formation_energy_eV_per_atom": -0.297, "energy_above_hull_meV_per_atom": 25, "cohesive_energy_eV_per_atom": 4.38, "band_gap_eV": 0.0, "states_at_fermi_level_per_eV_per_atom": 0.49, "unenhanced_sommerfeld_coefficient_mJ_per_K2_per_mol_of_atoms": 1.15, "density_g_per_cm3": 10.51, "volume_Å3_per_atom": 14.39, "magnetic_order": "ferromagnetic", "kind_of_order_is_decided_in_this_method": false, "net_moment_μB_per_formula_unit": 7.99, "dimensions_of_bonding": 3, "is_polar": false, "nearest_neighbours_Å": {"Fe–Pd": 2.57, "Pd–Ga": 2.58}, "neighbours": {"Fe": "8 Pd (2 at 2.57 and 6 at 2.58 Å), 2 Fe at 2.92 Å and 2 Ga at 2.93 Å [distorted cuboctahedron]", "Pd1": "2 Ga at 2.58 Å, 2 Fe at 2.58 Å and 9 Pd (4 at 2.85, 4 at 2.93 and 1 at 3.07 Å)", "Pd2": "3 Fe (1 at 2.57 and 2 at 2.58 Å), 1 Ga at 2.59 Å and 9 Pd at 2.84 to 3.07 Å", "Ga": "8 Pd (4 at 2.58 and 4 at 2.59 Å) and 4 Fe at 2.93 Å [distorted cuboctahedron]"}, "lowest_mixture_of_other_formulas": [{"formula": "FePd2", "space_group": "I4/mmm", "share_of_atoms": 0.667, "formation_energy_eV_per_atom": -0.161, "structure_is_from": "Alexandria"}, {"formula": "Pd2Ga", "space_group": "Pnma", "share_of_atoms": 0.333, "formation_energy_eV_per_atom": -0.645, "structure_is_from": "the Materials Project"}], "energy_above_that_mixture_meV_per_atom": 25}, "notes_on_the_results": {"notes": ["The formation energy is relative to ferromagnetic bcc Fe, fcc Pd (ferromagnetic in r²SCAN, unlike the real metal; the moments lower that metal by about 10 meV per Pd atom) and α-Ga.", "The magnetic order is undecided, since the lowest states are too close to rank with confidence."]}, "run_times": {"relaxation_and_ground_state": ["The learned potential PET-OMat, first guess at the structure, which DFT may not use (9 atoms): 9 s on 4 vCPUs (AMD EPYC).", "r²SCAN single point, 7 runs (9 atoms): from 12 s (81 k-points, spin-polarised) to 35 s (375 k-points, spin-polarised, light settings) on 4 vCPUs, summing to 2.5 min.", "r²SCAN single point, 20 runs (spin-polarised): from 6 s to 33 s (both of those: 18 atoms, 180 k-points, light settings) on 16 vCPUs (AMD EPYC), summing to 6.2 min.", "r²SCAN relaxation, 10 runs (spin-polarised): from 10 s (18 atoms, 180 k-points, 2 steps) to 41 s (18 atoms, 180 k-points, 7 steps) on 16 vCPUs (AMD EPYC), summing to 4.3 min.", "r²SCAN single point (9 atoms, 375 k-points, spin-polarised, light settings): 2.3 min on 4 vCPUs (Intel Xeon).", "r²SCAN single point with band energies (9 atoms, 648 k-points, bands at 313 k-points, spin-polarised): 30 s on 16 vCPUs (AMD EPYC).", "Together these used 3.3 vCPU-hours."]}}